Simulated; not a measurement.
{"formula": "Rb3Y2SbTe6", "space_group": "C2/m", "property": "orbital make-up of the electronic states", "method": {"name": "r²SCAN+rVV10, with Löwdin's projections of the states", "program": "our DFT code", "known_error": "In our tests on 61 crystals, our DFT code and VASP agreed within 0.05 eV on a centre and 1 point on a share nine times in ten, but another choice of orbitals often changes a share by 10 to 60% of itself, and typically moves a centre by 0.1 eV, or by 0.3 for an early metal's d and 0.7 for a metal's p."}, "notes": ["Our DFT code projects the states on free atoms' orbitals, made orthogonal by Löwdin's method, and our own script averages over energy, so counts and shares are approximate.", "A shell's centre is the mean energy of the middle 80% of its filled states, over all its element's atoms, and its marks are the means around their 10% and 90% points. Its count includes its share of the bonds, so a formally empty shell has one too.", "Energies are from the valence-band top, and states are counted down to −17 eV. A shell may have gaps between its marks, so its centre is a mean and needn't be a level. Weight in a distant band can pull a mark far out, and the centre too.", "The shares of the highest filled and the lowest empty state are means over any states that are degenerate with them. Those within 0.3 eV can differ, since a flatter band nearby can outweigh that state.", "The rest of the states lies in shells that aren't named, such as most elements' outer s, or in no orbital, as between the atoms. Most metals' empty p shells aren't projected on, so their neighbours' counts and shares take in part of that weight.", "The d shell of Y is wide enough to take in part of the neighbours' states, so its weight in the filled states can be too high.", "These states are calculated without spin–orbit coupling, which would split Rb 4p, Sb 5p and Te 5p.", "The remaining notes are on the crystal's structure and ground state.", "The gap in r²SCAN+rVV10 is typically 20 to 30% too narrow, by our tests.", "With spin–orbit coupling a gap in r²SCAN+rVV10 is usually too narrow, so it needn't be nearer the real one than the gap without."], "structure": {"cell": {"a": 7.797, "b": 13.504, "c": 8.804, "beta": 107.17}, "sites": [["Rb", "2a", 0, 0, 0], ["Rb", "4g", 0, 0.3331, 0], ["Y", "4h", 0, 0.1666, 0.5], ["Sb", "2d", 0, 0.5, 0.5], ["Te", "4i", 0.235, 0, 0.7005], ["Te", "8j", 0.2327, 0.3341, 0.7003]], "relaxed_in": "r²SCAN+rVV10", "starting_structure": "a calculated one from the Alexandria database"}, "values": {"filled_shells": {"Rb 4p": {"electrons_per_atom": 6.0, "centre_eV": -11.13, "lower_mark_eV": -11.4, "upper_mark_eV": -10.7}, "Y 4d": {"electrons_per_atom": 1.8, "centre_eV": null, "lower_mark_eV": null, "upper_mark_eV": -0.8}, "Sb 5s": {"electrons_per_atom": 2.0, "centre_eV": -8.16, "lower_mark_eV": -11.3, "upper_mark_eV": -1.0}, "Sb 5p": {"electrons_per_atom": 2.5, "centre_eV": null, "lower_mark_eV": null, "upper_mark_eV": -1.8}, "Te 5s": {"electrons_per_atom": 1.8, "centre_eV": -10.11, "lower_mark_eV": -11.2, "upper_mark_eV": -8.7}, "Te 5p": {"electrons_per_atom": 4.8, "centre_eV": -1.55, "lower_mark_eV": -3.1, "upper_mark_eV": -0.5}}, "shares_within_0.3_eV_of_the_valence_band_top_percent": {"Te 5p": 77, "Sb 5s": 11, "Y 4d": 8, "Sb 5p": 1, "the rest": 3}, "shares_within_0.3_eV_of_the_conduction_band_bottom_percent": {"Y 4d": 51, "Sb 5p": 24, "Te 5p": 10, "Te 5s": 2, "the rest": 13}, "shares_of_the_highest_filled_state_percent": {"Te 5p": 81, "Sb 5s": 11, "Y 4d": 5, "the rest": 3}, "shares_of_the_lowest_empty_state_percent": {"Y 4d": 66, "Te 5p": 7, "the rest": 27}}, "ground_state": {"method": "r²SCAN+rVV10", "program": "our DFT code", "energy_above_hull_meV_per_atom": 2, "magnetic_order": "none"}, "notes_on_the_results": {"notes": ["Part of Y 4d lies far down, among the s bands, which pull its lower mark down to −8.7 eV, and can pull its centre too, which comes out at −2.24 eV, so neither is given as a value.", "Part of Sb 5p lies far down, among the s bands, which pull its lower mark down to −8.5 eV, and can pull its centre too, which comes out at −3.45 eV, so neither is given as a value.", "The highest energy at which Rb 4p holds most of the states is −10.72 eV, and the next band begins 0.35 eV above that."]}, "run_times": {"this_property": ["Our DFT code, r²SCAN+rVV10 single point with density of states (12 atoms, 48 k-points, 567-point k-mesh for the density of states): 54 s on 16 vCPUs (Intel Xeon)."]}}